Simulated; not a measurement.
{"material": "amorphous Si₃₈N₂₉H₂₀C₁₃ at 2.526 g/cm³", "family": "covalent amorphous films", "design": {"base": "Si", "second": "C", "second_percent": 13, "third": "N", "third_percent": 29, "fourth": "H", "fourth_percent": 20, "packing": 95}, "nominal_atomic_percent": {"C": 13.0, "H": 20.0, "N": 29.0, "Si": 38.0}, "method": "One cell of this glass, which learned potentials quenched from the melt and DFT then relaxed. One cell's values scatter about the glass's. Springs hindered gas molecules from forming while it was hot, and where there is Si they also hinder any O from bonding to C or H. The density is an input. So fast a quench leaves far more dangling bonds than a real film has, and the composition may really crystallise or unmix. VASP then calculated the cells in r²SCAN+rVV10 at one k-point, without spin. A cell counts as relaxed if no force is over 0.15 eV/Å. A learned potential proposes how the ions follow a strain or a field, and directions in which it slides are pinned. That can leave one cell's modulus a fifth too high. The moduli are Voigt's averages, an upper bound. Neighbours are counted within 0.4 Å of the sum of their covalent radii but not across four-membered rings, and their means are over the atoms other than hydrogen. The mean bond length averages each kind of bond's median, and leaves out bonds to hydrogen. The formation energy is from the elements' crystals and molecules, whose runs had their own cutoff and k-meshes, with no correction. The electrons' responses are plain r²SCAN's. The spectrum is of independent electrons on a finer mesh, with the empty bands raised by HSE06's shift. The index is at 633 nm, from ε∞ in a finite field, with that spectrum's dispersion. A defect's absorption can pull a cell's index below √ε∞.", "check_against_measurements": {"summary": "Against measurements on deposited films, at their measured densities, this method's mean error, and its root-mean-square error in a change, were: Young's modulus 15% high and 31% (9 cases, and 4 with no value); index 31% high and 76% (10 cases, and 7 with no value); dielectric constant κ 4% low and 23% (13 cases, and 1 with no value). Over amorphous materials of all sorts, they were 1% high and 2% for 50 bond lengths, and 1% high and 13% for 53 coordination numbers. The index did no better than predicting no change. No formation energy or thermal conductivity was compared.", "properties": {"Young's modulus": {"bar": "missed, with an error in a change of 31%, against a bar of 22% and 143% for predicting no change", "least_change_taken_as_resolved": "37%"}, "dielectric constant κ": {"bar": "missed, with an error in a change of 23%, against a bar of 15% and 40% for predicting no change", "least_change_taken_as_resolved": "27%"}, "mean bond length": {"bar": "missed, with an error in a change of 2.7% among films, against a bar of 2% and 22% for predicting no change", "least_change_taken_as_resolved": "4%"}, "mean coordination number": {"bar": "missed, with an error in a change of 13% (15% among films), against a bar of 10% and 69% for predicting no change", "least_change_taken_as_resolved": "17%"}}, "failed": {"refractive index": "an error in a change of 76%, against a bar of 3.5% and 18% for predicting no change"}}, "atoms_in_the_cell": {"C": 15, "H": 23, "N": 33, "Si": 44}, "density_g_per_cm3": 2.526, "youngs_modulus_gpa": 190.922, "mean_coordination": 3.641, "mean_bond_length_angstrom": 1.828, "formation_energy_ev_per_atom": -0.539, "pressure_gpa": -4.753, "static_dielectric_constant": 7.946, "refractive_index": 2.177, "bulk_modulus_gpa": 105.297, "shear_modulus_gpa": 79.697, "electronic_dielectric_constant": 4.523, "hse06_gap_between_levels_at_gamma_ev": 3.168, "failures": [], "structure_from_the_learned_potential": {"cubic_cell_side_angstrom": 10.772, "positions_angstrom": {"C": [[2.337, 1.024, 8.217], [6.653, 9.016, 3.213], [9.411, 0.421, 4.471], [0.307, 2.674, 6.265], [10.345, 9.677, 1.9], [0.537, 0.614, 10.187], [0.911, 8.608, 8.635], [5.29, 1.523, 6.475], [6.27, 3.536, 3.82], [5.052, 7.957, 10.668], [4.538, 3.786, 8.989], [7.261, 10.31, 0.386], [2.831, 2.371, 0.546], [7.879, 2.444, 6.355], [10.307, 2.007, 1.648]], "H": [[7.603, 8.902, 5.419], [8.859, 5.349, 10.769], [7.496, 10.562, 7.361], [3.258, 5.424, 0.86], [7.275, 3.95, 3.715], [7.231, 6.305, 2.876], [10.66, 5.659, 6.937], [1.42, 8.281, 7.715], [9.637, 9.288, 10.199], [6.258, 8.811, 7.096], [5.498, 10.086, 9.077], [4.722, 4.551, 0.906], [0.998, 6.838, 5.76], [5.59, 4.383, 3.673], [3.877, 10.058, 7.001], [3.642, 3.257, 5.172], [5.607, 7.137, 0.37], [7.214, 8.505, 9.112], [9.157, 9.749, 8.458], [4.597, 1.072, 9.303], [3.819, 8.523, 8.34], [3.353, 0.683, 8.136], [8.34, 4.039, 1.914]], "N": [[9.227, 7.736, 3.849], [5.431, 6.543, 8.067], [0.415, 10.751, 6.915], [2.245, 8.818, 0.402], [9.068, 7.125, 8.91], [1.489, 3.685, 8.917], [9.614, 2.725, 8.962], [0.224, 4.436, 1.726], [8.474, 7.709, 1.033], [2.11, 0.055, 2.332], [10.035, 5.028, 7.439], [7.804, 6.686, 6.466], [6.862, 1.946, 9.023], [1.675, 2.991, 3.504], [1.045, 7.046, 2.873], [9.882, 8.511, 6.395], [4.178, 1.874, 2.962], [5.154, 7.25, 5.354], [3.93, 7.921, 2.692], [0.934, 9.35, 4.428], [2.56, 0.918, 5.188], [7.476, 4.605, 8.363], [2.815, 6.381, 9.417], [4.546, 10.375, 1.357], [4.027, 9.86, 4.485], [6.777, 0.829, 2.899], [9.747, 3.501, 4.127], [2.896, 5.297, 6.832], [5.937, 2.332, 0.821], [2.592, 5.744, 1.536], [0.293, 6.763, 0.098], [5.492, 4.569, 6.314], [3.125, 5.821, 4.402]], "Si": [[7.875, 7.62, 2.691], [3.873, 8.756, 1.103], [9.727, 1.704, 10.499], [8.032, 2.927, 8.219], [10.067, 0.527, 2.723], [8.896, 9.364, 0.683], [9.864, 8.491, 8.156], [9.421, 2.236, 5.325], [10.526, 9.924, 5.606], [6.185, 3.119, 5.658], [2.792, 6.668, 2.952], [1.781, 5.604, 5.496], [2.355, 10.249, 3.994], [4.11, 0.182, 5.866], [9.643, 3.578, 2.393], [7.268, 1.414, 10.652], [8.564, 5.847, 7.824], [8.635, 7.842, 5.487], [6.207, 7.395, 6.735], [7.441, 10.621, 4.195], [1.026, 10.474, 8.567], [4.972, 8.446, 4.012], [4.579, 3.309, 0.116], [5.857, 2.228, 2.607], [4.263, 7.333, 9.096], [5.782, 4.851, 8.04], [1.254, 2.989, 1.805], [3.477, 0.937, 1.681], [1.874, 2.052, 9.701], [0.014, 3.561, 7.959], [7.009, 0.737, 6.334], [2.827, 4.793, 8.527], [0.017, 8.347, 3.261], [4.269, 5.74, 5.724], [9.34, 6.72, 10.589], [6.28, 9.221, 9.972], [1.144, 10.137, 0.94], [3.089, 2.361, 4.172], [5.216, 2.032, 8.39], [1.443, 1.302, 6.59], [1.584, 7.57, 10.024], [0.615, 3.735, 4.74], [6.225, 10.287, 1.895], [0.907, 5.971, 1.492]]}}, "structure_relaxed_by_dft": {"cubic_cell_side_angstrom": 10.772, "positions_angstrom": {"C": [[2.324, 1.005, 8.198], [6.766, 8.973, 3.132], [9.238, 0.378, 4.522], [0.294, 2.652, 6.246], [10.356, 9.71, 1.921], [0.506, 0.599, 10.156], [0.885, 8.597, 8.607], [5.231, 1.5, 6.539], [6.274, 3.515, 3.84], [5.065, 7.954, 10.687], [4.545, 3.781, 8.999], [7.328, 10.309, 0.352], [2.866, 2.375, 0.517], [7.838, 2.415, 6.37], [10.315, 2.042, 1.62]], "H": [[7.474, 8.712, 5.353], [8.896, 5.308, 10.768], [7.467, 10.55, 7.371], [3.339, 5.443, 0.935], [7.284, 3.933, 3.781], [7.239, 6.255, 2.802], [0.007, 5.77, 7.276], [1.377, 8.277, 7.674], [9.711, 9.235, 10.221], [6.275, 8.789, 7.139], [5.513, 10.088, 9.091], [4.73, 4.551, 0.919], [0.955, 6.807, 5.776], [5.592, 4.362, 3.677], [3.554, 10.038, 6.894], [3.695, 3.244, 5.169], [5.608, 7.118, 0.383], [7.231, 8.461, 9.131], [9.134, 9.76, 8.508], [4.571, 1.068, 9.338], [3.846, 8.53, 8.345], [3.317, 0.596, 8.13], [8.356, 4.13, 1.915]], "N": [[9.235, 7.652, 3.844], [5.446, 6.534, 8.085], [0.38, 10.747, 6.889], [2.268, 8.834, 0.35], [9.06, 7.102, 8.915], [1.493, 3.659, 8.901], [9.613, 2.699, 8.948], [0.272, 4.47, 1.732], [8.526, 7.681, 1.009], [2.159, 0.06, 2.163], [10.092, 5.047, 7.486], [7.81, 6.622, 6.488], [6.851, 1.928, 9.024], [1.717, 3.009, 3.485], [1.074, 7.085, 2.872], [9.762, 8.532, 6.417], [4.208, 1.889, 2.92], [5.203, 7.198, 5.344], [3.97, 8.0, 2.748], [0.825, 9.35, 4.476], [2.526, 0.908, 5.075], [7.487, 4.57, 8.364], [2.823, 6.378, 9.396], [4.616, 10.378, 1.307], [4.759, 9.996, 4.624], [6.825, 0.831, 2.86], [9.763, 3.455, 4.105], [2.89, 5.274, 6.823], [5.964, 2.335, 0.811], [2.653, 5.844, 1.545], [0.327, 6.754, 0.083], [5.482, 4.548, 6.334], [3.119, 5.851, 4.421]], "Si": [[7.911, 7.57, 2.648], [3.884, 8.773, 1.133], [9.746, 1.716, 10.525], [8.024, 2.891, 8.21], [10.237, 0.596, 2.901], [8.957, 9.354, 0.703], [9.816, 8.49, 8.166], [9.374, 2.191, 5.324], [10.379, 9.937, 5.616], [6.141, 3.084, 5.686], [2.829, 6.754, 2.987], [1.769, 5.596, 5.49], [1.487, 0.049, 3.769], [4.097, 0.105, 5.809], [9.661, 3.608, 2.362], [7.27, 1.415, 10.647], [8.577, 5.811, 7.831], [8.609, 7.757, 5.467], [6.225, 7.383, 6.733], [7.369, 10.615, 4.209], [0.982, 10.47, 8.528], [5.107, 8.499, 4.037], [4.586, 3.309, 0.119], [5.892, 2.215, 2.599], [4.28, 7.333, 9.108], [5.79, 4.848, 8.05], [1.267, 2.988, 1.787], [3.542, 0.924, 1.642], [1.889, 2.041, 9.687], [0.021, 3.531, 7.94], [6.943, 0.702, 6.336], [2.836, 4.78, 8.523], [0.0, 8.354, 3.274], [4.282, 5.735, 5.721], [9.372, 6.69, 10.586], [6.308, 9.213, 9.977], [1.134, 10.144, 0.883], [3.141, 2.371, 4.139], [5.189, 2.015, 8.395], [1.441, 1.274, 6.554], [1.6, 7.576, 10.001], [0.609, 3.714, 4.724], [6.287, 10.268, 1.875], [0.962, 6.001, 1.498]]}}, "run_times": ["melt and quenches on learned NEPs in LAMMPS, and an anneal on PET-MAD-S 1.6, 6 runs (114 to 117 atoms): 5,116 to 7,270 s each on 4 vCPUs (AMD EPYC).", "r²SCAN+rVV10 relaxation in VASP, 6 runs (114 to 117 atoms): 743 to 1,574 s each on 16 vCPUs (AMD EPYC).", "r²SCAN response to a field in VASP, 4 runs (114 to 117 atoms): 590 to 1,457 s each on 16 vCPUs (AMD EPYC, Intel Xeon).", "r²SCAN+rVV10 force constants in VASP, 4 runs (114 to 117 atoms): 581 to 961 s each on 16 vCPUs (AMD EPYC, Intel Xeon).", "r²SCAN+rVV10 elastic constants in VASP, 6 runs (114 to 117 atoms): 637 to 1,759 s each on 16 vCPUs (AMD EPYC, Intel Xeon).", "HSE06 levels in VASP, 4 runs (114 to 117 atoms): 97 to 132 s each on 16 vCPUs (AMD EPYC).", "r²SCAN optical spectrum in VASP, 4 runs (114 to 117 atoms): 334 to 435 s each on 16 vCPUs (AMD EPYC)."]}